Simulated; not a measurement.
{"formula": "K2UO2I4", "space_group": "C2/m", "property": "refractive index and optical absorption", "method": {"name": "r²SCAN with spin–orbit coupling, by independent particles, with the shift that would give HSE06's gap without the coupling, and without excitons, local fields or phonons", "program": "dft", "known_error": "In our tests it missed 15 measured gaps of compounds of Tl, Pb or Bi by 0.4 eV on average, mostly too low, and eight refractive indices were 4% too high."}, "notes": ["Each transition is smeared by 0.1 eV, which limits how well an onset is placed.", "The remaining notes are on the crystal's structure and ground state.", "Where empty 5f levels set the gap, that in r²SCAN+rVV10 can be far narrower than a hybrid functional's, and we haven't tested it against measurement.", "With spin–orbit coupling a gap in r²SCAN+rVV10 is usually too narrow, so it needn't be nearer the real one than the gap without."], "caution": "Some of these results are doubtful; see the notes after them.", "structure": {"cell": {"a": 12.244, "b": 8.41, "c": 6.029, "beta": 91.16}, "sites": [["K", "4i", 0.3571, 0, 0.2414], ["U", "2a", 0, 0, 0], ["O", "4i", 0.1054, 0, 0.8051], ["I", "8j", 0.1237, 0.2609, 0.2555]], "relaxed_in": "r²SCAN+rVV10", "starting_structure": "a calculated one from the Alexandria database"}, "values": {"refractive_index_at_long_wavelengths": 1.93, "electronic_permittivity": 3.72, "refractive_index_at_589_nm": 2.08, "refractive_index_at_589_nm_by_polarisation": {"at 44° from c": 1.85, "at 46° from a": 2.15, "along b": 2.22}, "birefringence_at_long_wavelengths": 0.198, "birefringence_at_589_nm": 0.374, "abbe_number": null, "onset_of_direct_absorption_at_1_per_μm_eV": 2.32, "onset_above_band_gap_eV": 0.06, "onset_of_direct_absorption_at_10_per_μm_eV": 3.15, "direct_absorption_at_589_nm_per_μm": 0, "efficiency_of_an_ideal_solar_cell_0.5_μm_thick_by_direct_absorption_percent": 15.3}, "ground_state": {"method": "r²SCAN+rVV10", "program": "dft", "energy_above_hull_meV_per_atom": 83, "magnetic_order": "none"}, "notes_on_the_results": {"notes": ["Every transition is moved up by 1.00 eV, which without the coupling would make the least direct gap 2.59 eV, as in HSE06. The coupling narrows r²SCAN's least direct gap by 0.27 eV, to 1.32 eV, which the shift makes 2.32 eV. It narrows r²SCAN's band gap by 0.31 eV, and the same change turns the 2.57 eV in HSE06 into 2.26 eV.", "Some polarisation reaches 1 per μm at 2.32 eV, and at 2.67 eV all of them do, a spread of 0.35 eV. The first polarisation lies along b and the last at 44° from a, 90° apart.", "Up to 9 eV, the mean ε₂, smoothed by 0.1 eV, has peaks of 1.8 at 3.4 eV and 1.6 at 5.5 eV.", "The mean index rises by 0.1533 from 656 to 486 nm, for an Abbe number of 7.1, which doesn't count, since the crystal absorbs at or near those wavelengths.", "Sunlight (AM1.5G) offers 9.6 mA/cm² above the band gap of 2.26 eV, of which a film 500 nm thick on a mirror, with no reflection at its front, absorbs 8.5 by direct transitions. With only the radiative loss of a perfect absorber with that gap, a film's efficiency would be 15.3%.", "Without the coupling, by the same functional and shift, absorption would reach 1 per μm at 2.59 eV, which is 0.02 eV above its band gap of 2.57 eV; the spread between polarisations would be 0.20 eV; the index at 589 nm would be 2.04; a film's efficiency would be 10.5%.", "With an empty 5f shell, the real absorption can begin far under HSE06's gap. UO₃'s begins about 1 eV under it (Wei et al., Chem. Sci. 16, 6744, 2025), and uranyl salts absorb from 2.5 eV (Skrodzki et al., Sci. Rep. 8, 11629, 2018), though our HSE06 gives UO₂F₂ a gap of 5.0 eV. r²SCAN misplaces the f levels of uranium, so the transitions from or to them are unreliable."]}, "run_times": {"this_property": ["r²SCAN single point, 2 runs (9 atoms): 21 s (30 k-points) and 44 s (120 k-points) on 4 vCPUs (Intel Xeon).", "r²SCAN single point with band energies (9 atoms, 30 k-points, bands at 79 k-points): 16 s on 16 vCPUs (Intel Xeon).", "r²SCAN single point with band energies, 2 runs (9 atoms, 30 k-points): 33 s (bands at 34 k-points) and 37 s (bands at 57 k-points) on 4 vCPUs (Intel Xeon).", "HSE06 single point with band energies (9 atoms, 36 k-points, bands at 6 k-points): 2.0 min on 16 vCPUs (Intel Xeon).", "r²SCAN+SOC single point with band energies (9 atoms, 30 k-points, with a search for the band edges over many further k-points): 21 s on 16 vCPUs (Intel Xeon).", "r²SCAN+SOC single point with independent-particle optics (9 atoms, 36 k-points, 972-point k-mesh for the optics, 132 empty bands): 46 min on 16 vCPUs (Intel Xeon).", "r²SCAN single point with independent-particle optics (9 atoms, 36 k-points, 972-point k-mesh for the optics, 122 bands): 65 s on 16 vCPUs (Intel Xeon).", "r²SCAN single point with independent-particle optics (9 atoms, 50 k-points, 122 bands, k·p interpolation between the k-points): 99 s on 4 vCPUs (Intel Xeon).", "Together these used 13 vCPU-hours."]}}